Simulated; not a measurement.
{"formula": "LaPd2Si2", "space_group": "I4/mmm", "property": "orbital make-up of the electronic states", "method": {"name": "r²SCAN, with Löwdin's projections of the states", "program": "our DFT code", "known_error": "In our tests on 61 crystals, our DFT code and VASP agreed within 0.05 eV on a centre and 1 point on a share nine times in ten, but another choice of orbitals often changes a share by 10 to 60% of itself, and typically moves a centre by 0.1 eV, or by 0.3 for an early metal's d and 0.7 for a metal's p."}, "notes": ["Our DFT code projects the states on free atoms' orbitals, made orthogonal by Löwdin's method, and our own script averages over energy, so counts and shares are approximate.", "A shell's centre is the mean energy of the middle 80% of its filled states, over all its element's atoms, and its marks are the means around their 10% and 90% points. Its count includes its share of the bonds, so a formally empty shell has one too.", "Energies are from the Fermi level, and states are counted down to −12 eV, or −17 for La 5d and Si 3p. A shell may have gaps between its marks, so its centre is a mean and needn't be a level. Weight in a distant band can pull a mark far out, and the centre too.", "Densities of states are of both spins, and are converged to about 5%, except beside narrow peaks and in dips. Those at the Fermi level are averaged over about 0.1 eV, so beside a steep edge they take in its tail.", "The rest of the states lies in shells that aren't named, such as most elements' outer s, or in no orbital, as between the atoms. Most metals' empty p shells aren't projected on, so their neighbours' counts and shares take in part of that weight.", "The d shell of La is wide enough to take in part of the neighbours' states, so its weight in the filled states and at the Fermi level can be too high.", "The f shell of La is empty in the free atom, so its count is mixed in from other states, and its weight in the filled states and at the Fermi level depends much on the projection."], "caution": "The crystal's structure or ground state is in some doubt; see the notes after the results.", "structure": {"cell": {"a": 4.297, "c": 9.902}, "sites": [["La", "2a", 0, 0, 0], ["Pd", "4d", 0, 0.5, 0.25], ["Si", "4e", 0, 0, 0.3785]], "relaxed_in": "r²SCAN", "starting_structure": "a calculated one from the Materials Project"}, "values": {"filled_shells": {"La 5d": {"electrons_per_atom": 2.2, "centre_eV": -2.56, "lower_mark_eV": -7.6, "upper_mark_eV": -0.3}, "La 4f": {"electrons_per_atom": 0.2, "centre_eV": -2.29, "lower_mark_eV": -5.6, "upper_mark_eV": -0.2}, "Pd 4d": {"electrons_per_atom": 9.2, "centre_eV": -3.63, "lower_mark_eV": -5.2, "upper_mark_eV": -1.8}, "Si 3p": {"electrons_per_atom": 2.9, "centre_eV": -3.25, "lower_mark_eV": -6.5, "upper_mark_eV": -0.5}}, "states_at_the_fermi_level_per_eV_per_atom": 0.46, "mean_states_per_eV_per_atom_in_ranges_from_the_fermi_level": {"−1.5 to 0 eV": 0.66, "−0.3 to 0 eV": 0.54, "0 to 0.3 eV": 0.39, "0 to 1.5 eV": 0.34}, "shares_at_the_fermi_level_percent": {"Si 3p": 31, "Pd 4d": 28, "La 5d": 27, "La 4f": 3, "the rest": 12}, "states_at_the_fermi_level_per_eV_per_atom_of_its_element": {"La 5d": 0.61, "La 4f": 0.069, "Pd 4d": 0.32, "Si 3p": 0.35}}, "ground_state": {"method": "r²SCAN", "program": "our DFT code", "energy_above_hull_meV_per_atom": 0, "magnetic_order": "none"}, "notes_on_the_results": {"notes": ["Within 1.5 eV of the Fermi level the density of states, per eV and atom and averaged over about 0.1 eV, is highest (1.04) at −0.45 eV. It stays above half of that from −0.88 to −0.08 eV. Within 1.5 eV of the Fermi level it is lowest (0.23) at the upper end of that range.", "The remaining notes are on the crystal's structure and ground state.", "Learned potentials relaxed some other structures of this formula and put them higher, and DFT didn't calculate them, so one may still be lower."]}, "run_times": {"this_property": ["Our DFT code, r²SCAN single point with density of states (5 atoms, 9×9×9 k-mesh, 17×17×17 k-mesh for the density of states): 18 s on 4 vCPUs (AMD EPYC)."]}}